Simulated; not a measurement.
{"formula": "MnPtF6", "space_group": "R-3", "property": "lattice thermal conductivity", "of": {"temperature_K": 600}, "method": {"name": "the phonons' Boltzmann equation with three-phonon, four-phonon and isotope scattering but none by spins, and wave-like tunnelling between branches, on forces from r²SCAN+U", "program": "The DFT code, phono3py 4.13 and FourPhonon 1.3, with our own scripts for the force constants", "known_error": "In our test of r²SCAN near 300 K on 7 crystals with such strongly damped phonons, it was typically a factor of 1.4 from the measured value, and mostly too low. None of those was a metal or a magnet, or held hydrogen."}, "notes": ["The conductivity is a mean over directions, for the perfect lattice as it is at 0 K, whether or not that survives to this temperature.", "The force constants were fitted to the forces in 84 randomly displaced supercells, with Born charges found by perturbation theory with PBEsol+U, on the crystal as relaxed in that, with a U of 3.9 eV on Mn.", "The strongest bonds set the cubic forces' share, which says little of a loosely held atom.", "The carriers' medians are weighted by the heat that each mode carries, and that of the free path needn't be the product of the other two. These medians follow whichever modes still carry the heat, so more scattering can raise them.", "Branches are counted from the lowest at each wavevector.", "The phonons' mesh has 1,089 wavevectors, and a listed mode's share of the heat is that of all its equivalent wavevectors together. The modes nearest Γ also stand for the longer waves that the mesh misses, so their shares, and those of the lowest frequencies, depend on the mesh. The four-phonon rates are sampled at random, so the lifetime and share of a mode that is scattered mostly that way can be far off.", "Tunnelling between branches is in the conductivity, and is left out of the shares of the heat and of the medians.", "The grains' walls are taken to scatter every phonon. The values by axis within one grain have the bulk crystal's tunnelling.", "The heat capacity and the diffusivity too are the vibrations' alone.", "Wavevectors q are in the reciprocal axes of the conventional cell.", "The values leave out spin–orbit coupling.", "The remaining notes are on the crystal's structure and ground state.", "In our tests on five chlorides and bromides, the gap in r²SCAN with a U was up to 1.5 eV too narrow. We have tested no fluoride, whose gap may be several eV too narrow.", "r²SCAN+U can choose the wrong magnetic order, or give one to a crystal that really has none."], "caution": "Some of these results are doubtful; see the notes after them.", "structure": {"cell": {"a": 5.083, "c": 14.201}, "sites": [["Mn", "3a", 0, 0, 0], ["Pt", "3b", 0, 0, 0.5], ["F", "18f", 0.0152, 0.3641, 0.2472]], "relaxed_in": "r²SCAN+U (U = 1.7 eV on Mn)", "starting_structure": "a measured one from the Crystallography Open Database"}, "values": {"conductivity_W_per_m_K": 3.1, "conductivity_by_axis_W_per_m_K": {"a": 2.7, "b": 2.7, "c": 3.9}, "isotopically_pure_conductivity_W_per_m_K": 3.1, "conductivity_in_100_nm_grains_W_per_m_K": 2.7, "conductivity_by_axis_within_one_100_nm_grain_W_per_m_K": {"a": 2.3, "b": 2.3, "c": 3.4}, "frequency_below_which_heat_is_carried_in_100_nm_grains_cm-1": {"50%": 55, "90%": 162}, "percent_of_heat_by_the_lowest_three_branches_in_100_nm_grains": 84, "lattice_thermal_diffusivity_mm2_per_s": 1.0, "isochoric_heat_capacity_MJ_per_m3_K": 2.97, "heat_carriers": {"median_free_path_nm": 9.7, "median_speed_km_per_s": 2.6, "median_lifetime_ps": 3.5, "percent_of_heat_capacity_that_carries_half_the_heat": 2.1}, "frequency_below_which_heat_is_carried_cm-1": {"50%": 50, "90%": 140}, "percent_of_heat_by_frequency_cm-1": {"0 to 25": 19, "25 to 50": 32, "50 to 75": 27, "75 to 100": 10, "100 to 125": 2, "125 to 150": 2, "150 to 175": 2, "175 to 200": 1, "200 to 225": 1, "225 to 250": 1, "over 250": 4}, "percent_of_heat_by_branch": {"1": 34, "2": 32, "3": 19, "4": 1, "5": 1, "6": 3, "7 to 24": 9}, "modes_that_carry_the_most_heat": [{"branch": 2, "at": "q = (1/11, 0, 0)", "equivalent_wavevectors": 6, "frequency_cm-1": 15, "speed_km_per_s": 3.5, "lifetime_ps": 24, "percent_of_heat": 4.2}, {"branch": 1, "at": "q = (1/11, 0, 0)", "equivalent_wavevectors": 6, "frequency_cm-1": 13, "speed_km_per_s": 3.2, "lifetime_ps": 29, "percent_of_heat": 4.0}, {"branch": 3, "at": "q = (1/11, 0, 0)", "equivalent_wavevectors": 6, "frequency_cm-1": 23, "speed_km_per_s": 4.0, "lifetime_ps": 10, "percent_of_heat": 2.3}, {"branch": 2, "at": "q = (0, 1/11, 1/3)", "equivalent_wavevectors": 6, "frequency_cm-1": 19, "speed_km_per_s": 2.8, "lifetime_ps": 20, "percent_of_heat": 2.1}, {"branch": 1, "at": "q = (0, 1/11, 1/3)", "equivalent_wavevectors": 6, "frequency_cm-1": 16, "speed_km_per_s": 2.0, "lifetime_ps": 22, "percent_of_heat": 1.3}, {"branch": 3, "at": "q = (1/11, 0, 1/3)", "equivalent_wavevectors": 6, "frequency_cm-1": 37, "speed_km_per_s": 3.7, "lifetime_ps": 6.6, "percent_of_heat": 1.2}, {"branch": 2, "at": "q = (2/11, 0, 0)", "equivalent_wavevectors": 6, "frequency_cm-1": 30, "speed_km_per_s": 3.5, "lifetime_ps": 8.0, "percent_of_heat": 1.0}, {"branch": 3, "at": "q = (0, 0, 1/3)", "equivalent_wavevectors": 2, "frequency_cm-1": 28, "speed_km_per_s": 3.6, "lifetime_ps": 13, "percent_of_heat": 1.0}], "heat_capacity_weighted_anharmonic_linewidth_percent_of_frequency": 7.2, "cubic_forces_at_classical_thermal_displacements_percent_of_harmonic": 26, "four_phonon_percent_of_heat_carrying_phonons_scattering": 20, "tunnelling_percent_of_conductivity": 14}, "ground_state": {"method": "r²SCAN+U", "program": "dft", "energy_above_hull_meV_per_atom": 0, "magnetic_order": "antiferromagnetic"}, "notes_on_the_results": {"notes": ["The forces are those of the antiferromagnetic state that was calculated, at 0 K. Its spins then have less symmetry than the crystal, so the fit averages the force constants over their domains, and misses the harmonic forces by 0.8%. Heat that the spins carry is left out, and so is their scattering of phonons. That scattering would lower the lattice's part, above all where the spins are disordered. In our test at 300 K, MnF₂, MnO and MnTe, and NiO and Fe₂O₃ with a U, came out at 0.7 to 1.4 times their measured conductivities, but Cr₂O₃ at 3.4 times.", "The conductivity would be 24% higher without four-phonon scattering, and 2% lower in the relaxation-time approximation.", "Our own correction for the longest sound waves, which phono3py's mesh samples poorly, gives 7% of the conductivity.", "Tunnelling isn't calculated again for the mean values without four-phonon scattering, with one isotope of each element and in grains, but is held at 0.44 W/(m K).", "By the fitted force constants, the lowest optical mode at Γ is 123 cm⁻¹, with 100% of its kinetic energy on F; and the lowest mode of the waves that double the cell, at q = (0, 1/2, 1), is 51 cm⁻¹, moving the atoms mostly perpendicular to c, with 58% of its kinetic energy on Pt, 28% on F and 14% on Mn.", "At 600 K its phonons are strongly damped. Heat then also shifts their frequencies, which is left out, and can change the value by a third or more.", "A separate calculation of its harmonic spectrum, by frozen waves, found no imaginary mode at its own wavevectors."]}, "run_times": {"this_property": ["Drawing of randomly displaced supercells: 2 s on 4 vCPUs (AMD EPYC).", "r²SCAN+U single point, 88 runs (spin-polarised): from 10 s (48 atoms, 6 k-points) to 69 s (80 atoms, 4 k-points) on 16 vCPUs (AMD EPYC), summing to 38 min.", "PBEsol+U single point (16 atoms, 48 k-points, spin-polarised): 13 s on 4 vCPUs (AMD EPYC).", "PBEsol+U single point (16 atoms, 196 k-points, spin-polarised): 16 s on 16 vCPUs (AMD EPYC).", "PBEsol+U relaxation (16 atoms, 48 k-points, spin-polarised, 7 steps): 14 s on 16 vCPUs (AMD EPYC).", "PBEsol+U single point with band energies, 2 runs (16 atoms, 196 k-points, spin-polarised): 18 s (bands at 66 k-points) and 25 s (bands at 133 k-points) on 16 vCPUs (AMD EPYC).", "PBEsol+U DFPT permittivity and Born charges with their ground state (16 atoms, 80 k-points, 96-point k-mesh for the field's response in a reduced basis, spin-polarised): 2.8 min on 16 vCPUs (AMD EPYC).", "phono3py and FourPhonon, phonon Boltzmann transport with three-phonon scattering and randomly sampled four-phonon processes, after a fit of force constants to given forces (8 atoms, 1,089 three-phonon q-points): 2.7 min on 16 vCPUs (Intel Xeon).", "Together these used 12 vCPU-hours."]}}